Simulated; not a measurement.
{"formula": "Pt5Al2Ge", "space_group": "Pbam", "property": "electric field gradients and quadrupole couplings", "method": {"name": "r²SCAN", "program": "dft", "known_error": "These runs use's own PAW data, which differ from the ground state's."}, "notes": ["The gradients are for atoms at rest. Vzz is the tensor's principal value of largest size. A coupling is the size of eQVzz/h, for the isotope's tabulated quadrupole moment Q (Stone, IAEA, INDC(NDS)-0833, 2021). A site's number counts its element's sites in the structure's order.", "Spin–orbit coupling is left out, which can move the gradients at and beside Pt. In our tests it moved some heavy elements' by next to nothing, and Bi's in Bi₂Se₃ by over half."], "caution": "Some of these results are doubtful; see the notes after them.", "structure": {"cell": {"a": 5.587, "b": 10.779, "c": 3.945}, "sites": [["Pt", "2a", 0, 0, 0], ["Pt", "4g", 0.0715, 0.2723, 0], ["Pt", "4h", 0.2099, 0.6032, 0.5], ["Al", "4h", 0.1608, 0.8524, 0.5], ["Ge", "2c", 0, 0.5, 0]], "relaxed_in": "r²SCAN", "starting_structure": "a calculated one from the Alexandria database"}, "values": {"sites": {"Pt1": {"Vzz_1e21_V_per_m2": 17.8, "asymmetry": 0.15, "Vzz_axis": "at 53° to its shortest bond (to Al)"}, "Pt2": {"Vzz_1e21_V_per_m2": -9.4, "asymmetry": 0.25, "Vzz_axis": "at 69° to its shortest bond (to Ge)"}, "Pt3": {"Vzz_1e21_V_per_m2": 8.88, "asymmetry": 0.32, "Vzz_axis": "at 51° to its shortest bond (to Ge)"}, "Al": {"Vzz_1e21_V_per_m2": 2.01, "asymmetry": 0.28, "isotope": "27Al", "quadrupole_coupling_size_MHz": 7.12, "highest_NQR_line_MHz": 2.1}, "Ge": {"Vzz_1e21_V_per_m2": 9.23, "asymmetry": 0.7, "isotope": "73Ge", "quadrupole_coupling_size_MHz": 43.8, "highest_NQR_line_MHz": 6.99}}}, "ground_state": {"method": "r²SCAN", "program": "dft", "energy_above_hull_meV_per_atom": 95, "magnetic_order": "none"}, "notes_on_the_results": {"notes": ["By Löwdin's projections in the DFT code, Pt1's d orbitals hold 9.06 electrons, and dxy + dx²−y² − (dxz + dyz)/2 − dz² is −0.04, with z along the axis of Vzz; Pt2's d orbitals hold 9.07 electrons, and dxy + dx²−y² − (dxz + dyz)/2 − dz² is −0.02, with z along the axis of Vzz; Pt3's d orbitals hold 9.03 electrons, and dxy + dx²−y² − (dxz + dyz)/2 − dz² is −0.04, with z along the axis of Vzz. These counts move charge from anions to cations, so they compare only between sites with like neighbours, and to about 0.03 electron. A positive imbalance makes Vzz more positive, but uneven p orbitals, which aren't counted, often outweigh it.", "The gradient at Pt1, Pt2 and Pt3 is what is left of large parts that cancel.", "At Al and Ge, a coarser mesh of k-points may change the gradient by up to a quarter, or by 0.04 × 10²¹ V/m² where it is small.", "We haven't compared a gradient at Pt1, Pt2 and Pt3 with measurement, so the known error doesn't cover it."]}, "run_times": {"this_property": ["r²SCAN single point with electric field gradients (16 atoms, 800 k-points): 2.1 min on 4 vCPUs (Intel Xeon).", "r²SCAN single point with electric field gradients on a coarser k-mesh as a check (16 atoms, 378 k-points): 30 s on 4 vCPUs (Intel Xeon).", "r²SCAN single point (16 atoms, 378 k-points): 22 s on 16 vCPUs (Intel Xeon).", "Together these used 16 vCPU-minutes."]}}